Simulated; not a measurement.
{"property": "XPS core-level shifts at a defect", "host": "germanium", "formula": "Ge", "space_group": "Fd-3m", "defect": "Ga on a site of Ge next to Sb on a site of Ge", "symbol": "Ga_Ge–Sb_Ge(0)", "charge": 0, "series": ["Core-level shifts of Sb in germanium", "Core-level shifts of Ga in germanium", "Core-level shifts of the host's atoms around a guest on a site of Ge next to Sb on a site of Ge in germanium"], "method": "Every value is calculated by DFT, and not measured, in the plane-wave PAW program VASP 6.6.1. The cell has 216 sites, on the measured lattice (at 298 K, doi:10.1107/S0021889875010965), with one mean-value k-point, a cutoff of 410 eV, a finer grid for the density than usual and the PAW files Ga_d_GW, Ge_GW and Sb_d_GW. The Ge that gets a hole has Ge_d_GW instead, whose d shell is in the valence, both with the hole and without, but not in the relaxation or the table of atoms. The start is the lowest state of this charge in an earlier search of many sites, shapes and spins, in r²SCAN and HSE06. Its relaxation is in the meta-GGA r²SCAN, as a closed shell. That state's bonds, charges and core levels are used to choose at most three atoms, within 5.5 Å of the defect. On that structure, r²SCAN, the screened hybrid HSE06 and the GGA PBEsol give each one's binding energy as the difference of two total energies (ΔSCF), without and with a whole core hole. Its electron leaves the cell, the valence electrons relax, and the atoms and the other core electrons are held. The hole has no spin, and there is no spin–orbit coupling. Such an energy holds a constant of the PAW file, so only its shift is given, from a reference in the same supercell. Our own code aligns each cell with the perfect one by its far atoms' core levels, and takes out the potential of a charged defect's images, as Kumagai and Oba's point charges (Phys. Rev. B 89, 195205) in the crystal's calculated static permittivity. Bader charges are from critic2, with the smooth valence density summed in the whole density's basins, so they can differ from all-electron ones. The warm-ups start from neutral atoms' density, which in a charged cell draws a harmless warning from VASP's mixer (BRMIX).", "definitions": "A positive shift is to a higher binding energy. It's that between two peaks of one sample, with one Fermi level, in the limit of few defects. A defect that moves the Fermi level also moves all the peaks together, which isn't counted. A charged defect's own potential is counted, with no screening by free carriers or by a nearby defect of the other sign. The initial-state part is from the Kohn–Sham core level in the ground state, and the screening part is the rest, which is negative where the electrons screen the hole better than at the reference. The final state is the one that an SCF with a closed shell reached, and there are no satellites, widths or intensities. Few atoms lie beside a dilute defect, so a shift doesn't show that its peak could be seen. A small v is a vacancy.", "lab_check": "This method missed its lab check, whose mark was a mean miss of 25%. On 36 shifts of a host's atom with one or two known bonds changed, r²SCAN's mean miss was 0.63 eV, or 56% of the measured shifts' mean size (59% in HSE06 and 52% in PBEsol). Of the 34 that were measured at 0.3 eV or more, it gave 33 the right sign and 1 almost no shift, but it gave the smaller shift of Si–H in silicon the wrong sign. All are lines of O, C, Si, Ge or As, so no metal's line was checked, and none was measured at a lone defect in a bulk crystal. They are of the same bond at a surface, at an interface or in a film, where its strain, screening and charge differ. Our shift was too large in 13 of the 14 where our defect was charged (mostly O–H), and too small in 15 of the 22 where it was neutral. On 6 shifts between two forms of a guest, mostly in heavily doped or implanted samples, r²SCAN's mean miss was 2.55 eV (89%), with every sign right. Most of that miss is from two shifts in SiO₂ between forms of opposite charge, which it made about 2.5 times too large.", "known_error": "In our tests in r²SCAN, a cell about twice as large moved 35 shifts at 16 charged defects by a mean 0.02 eV (1.5% of their mean size) and at most 0.08, and 12 shifts at 6 neutral ones by a mean 0.04 eV (6%) and at most 0.15, at a deep defect in silicon. A cutoff of 600 eV with harder PAW files for the light elements moved 20 shifts by a mean 0.01 eV (0.7%). Like atoms' core levels in the perfect cells differ by up to 0.04 eV, and mostly by under 0.01, so a shift of under 0.1 eV means little. Searching 61 defects again, with three times the random moves, found a lower state at 7 of their 183 stable charges (4%).", "notes": ["With one k-point, atoms that should be alike beside a deep defect in silicon can differ in their places and shifts, and the most shifted of them is the one given. This host's narrow gap probably gives it the same error."], "lines": [{"line": "Sb 3d", "atom": "Sb1", "which": "the defect's own Sb", "neighbours_in_r²SCAN": "1 Ga at 2.61 Å and 3 Ge at 2.61 Å", "Bader_charge_in_r²SCAN_e": -0.08, "against": "the line of Sb_Ge(+1) in the same crystal", "shift_eV": {"r²SCAN": -0.47, "HSE06": -0.47, "PBEsol": -0.42}, "agreement_between_methods": "The three methods agree on the sign. They span 0.05 eV, or 11% of their mean size.", "parts_in_r²SCAN_eV": {"initial_state": -0.49, "screening": 0.02}, "alignment_and_images_included_in_r²SCAN_eV": -0.15, "reference_sites_in_r²SCAN": [{"neighbours": "4 Ge at 2.62 to 2.63 Å", "Bader_charge_e": -0.01}]}, {"line": "Ga 2p", "atom": "Ga2", "which": "the defect's own Ga", "neighbours_in_r²SCAN": "3 Ge at 2.41 Å and 1 Sb at 2.61 Å", "Bader_charge_in_r²SCAN_e": 0.33, "against": "the line of Ga_Ge(-1) in the same crystal", "shift_eV": {"r²SCAN": 0.44, "HSE06": 0.45, "PBEsol": 0.4}, "agreement_between_methods": "The three methods agree on the sign. They span 0.05 eV, or 12% of their mean size.", "parts_in_r²SCAN_eV": {"initial_state": 0.43, "screening": 0.01}, "alignment_and_images_included_in_r²SCAN_eV": 0.17, "reference_sites_in_r²SCAN": [{"neighbours": "4 Ge at 2.42 to 2.43 Å", "Bader_charge_e": 0.34}]}, {"line": "Ge 2p", "atom": "Ge3", "which": "the Ge whose bonds the defect changes most, or one of several such, which is on or near a site of its own, 2.4 Å from the nearest part of the defect", "neighbours_in_r²SCAN": "1 Ga at 2.41 Å and 3 Ge at 2.44 Å", "Bader_charge_in_r²SCAN_e": -0.09, "against": "the line of Ge in the perfect crystal", "shift_eV": {"r²SCAN": -0.29, "HSE06": -0.3, "PBEsol": -0.26}, "agreement_between_methods": "The three methods agree on the sign. They span 0.04 eV, or 14% of their mean size.", "parts_in_r²SCAN_eV": {"initial_state": -0.28, "screening": -0.01}, "alignment_and_images_included_in_r²SCAN_eV": 0.03, "reference_sites_in_r²SCAN": [{"neighbours": "4 Ge at 2.45 Å", "Bader_charge_e": 0.0}]}], "structure_in_r²SCAN": {"shape": "One Sb lies on a 4-fold site of Ge, with 1 Ga at 2.61 Å and 3 Ge at 2.61 Å. One Ga lies on a 4-fold site of Ge, with 3 Ge at 2.41 Å and 1 Sb at 2.61 Å. Those two atoms are 2.61 Å apart.", "largest_force_eV_per_Å": 0.02, "triplet_above_the_closed_shell_at_this_structure_and_k_point_eV": 0.68, "nearest_and_most_shifted_atoms": {"columns": "atom, x, y and z (Å from the defect's middle), Bader charge (e), and initial-state shift (eV; Ga 2p, Ge 2p and Sb 3d) from its own site in the perfect crystal, or for one of the defect's own atoms from its reference. The initial-state shifts of Ge are rough here, with the d shell frozen, which has moved them by up to 0.6 eV, or more than their size", "rows": ["Sb1 0.755 -0.753 0.754 -0.08 -0.49", "Ga2 -0.755 0.753 -0.754 +0.33 +0.43", "Ge3 -2.070 -0.770 -2.077 -0.09 -0.34", "Ge4 -2.071 2.077 0.771 -0.09 -0.34", "Ge5 0.775 2.073 -2.073 -0.09 -0.33", "Ge6 2.278 0.724 2.276 -0.01 +0.19", "Ge7 2.278 -2.276 -0.724 -0.01 +0.19", "Ge8 -0.723 -2.278 2.278 -0.01 +0.19", "Ge9 -0.630 3.485 -3.485 +0.00 -0.09", "Ge10 -3.487 0.629 -3.487 +0.00 -0.09", "Ge11 -3.487 3.487 -0.628 +0.00 -0.09", "Ge12 -3.484 -2.180 -0.666 +0.00 -0.04", "Ge13 -3.484 0.666 2.181 +0.00 -0.04", "Ge14 2.181 0.665 -3.486 +0.00 -0.04", "Ge15 2.181 3.486 -0.665 +0.00 -0.04", "Ge16 -0.666 -2.183 -3.486 +0.00 -0.04"]}, "references": {"Ga_Ge(-1)": "One Ga lies on a 4-fold site of Ge, with 4 Ge at 2.42 to 2.43 Å.", "Sb_Ge(+1)": "One Sb lies on a 4-fold site of Ge, with 4 Ge at 2.62 to 2.63 Å."}, "primitive_cell_Å": ["0.0000 2.8289 -2.8289", "-2.8285 -2.8288 0.0000", "0.0000 2.8289 2.8289"], "supercell_matrix": [[3, 6, 3], [3, 0, 3], [3, 0, -3]], "nearest_image_Å": 17}, "run_times": ["r²SCAN relaxation in VASP, with core levels and a triplet's single point, 3 runs (216 atoms): 1,003 to 1,957 s each on 16 vCPUs (AMD EPYC, Intel Xeon).", "r²SCAN relaxation of the perfect cell in VASP, with core levels (216 atoms): 403 s on 16 vCPUs (AMD EPYC).", "r²SCAN single point in VASP, and its Bader charges in critic2, 4 runs (216 atoms): 751 to 1,285 s each on 16 vCPUs (AMD EPYC).", "r²SCAN single points without a core hole and with each, in VASP, from a semilocal warm-up, 5 runs (216 atoms): 804 to 1,746 s each on 16 vCPUs (AMD EPYC, Intel Xeon).", "HSE06 single point without a core hole, in VASP, from a semilocal warm-up, 6 runs (216 atoms): 1,335 to 3,662 s each on 16 vCPUs (AMD EPYC, Intel Xeon).", "HSE06 single point with a core hole, in VASP, from a semilocal warm-up, 6 runs (216 atoms): 1,761 to 2,731 s each on 16 vCPUs (AMD EPYC).", "PBEsol single points without a core hole and with each, in VASP, from a semilocal warm-up, 5 runs (216 atoms): 379 to 813 s each on 16 vCPUs (AMD EPYC, Intel Xeon).", "PBEsol single point without a core hole, in VASP, from a semilocal warm-up (216 atoms): 180 s on 16 vCPUs (AMD EPYC)."]}